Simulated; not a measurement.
{"formula": "TiNbMoMn", "space_group": "F-43m", "property": "magnetic ground state among collinear orders", "method": {"name": "r²SCAN", "program": "dft", "known_error": "On metals of V to Ni other than oxides and halides in our tests, it told rightly whether a magnet has a net moment or is an antiferromagnet in 82 of 96, made strong magnets' net moments 14% too large on average, and gave moments to 13 of 22 that have no magnetic order. Its competing phases and elements may have used any of our builds. Put on one zero, their energies agreed within 0.13 meV per atom in nine of ten, but about one magnetic run in fifty ended in another state."}, "notes": ["The moments are spins alone, and a site's is that within a sphere whose radius is about 0.4 of its atom's shortest bond.", "Plain r²SCAN's moments in the antiferromagnetic metals that we tested were about right where the measured ones are large, but 1 to 2 μB too high where those are about 2 μB or less. Plain r²SCAN also gives moments, small or large, to many metals that have no magnetic order."], "caution": "Some of these results are doubtful; see the notes after them.", "structure": {"cell": {"a": 6.304}, "sites": [["Ti", "4a", 0, 0, 0], ["Nb", "4b", 0.5, 0.5, 0.5], ["Mo", "4c", 0.25, 0.25, 0.25], ["Mn", "4d", 0.75, 0.75, 0.75]], "relaxed_in": "r²SCAN", "starting_structure": "a calculated one from the Alexandria database"}, "values": {"magnetic_order": "antiferromagnetic", "kind_of_order_is_decided_in_this_method": false, "net_moment_μB_per_formula_unit": 0.0, "site_moments_μB": {"Mo": [0.1, -0.1], "Mn": [2.92, -2.92]}, "list_of_orders": [{"order": "the ground state's order (spins opposed in 2/3 of the Mn–Mn pairs at 4.45 Å and none at 6.29 Å)", "energy_meV_per_magnetic_atom": -4.5}, {"order": "parallel spins on Mn with Ti opposed", "energy_meV_per_magnetic_atom": 0}, {"order": "spins opposed in 2/3 of the Mn–Mn pairs at 4.45 Å and 1/3 at 6.29 Å", "energy_meV_per_magnetic_atom": 12.2}, {"order": "spins opposed in half of the Mn–Mn pairs at 4.45 Å and all at 6.29 Å", "energy_meV_per_magnetic_atom": 41}]}, "ground_state": {"method": "r²SCAN", "program": "dft", "energy_above_hull_meV_per_atom": 72}, "notes_on_the_results": {"notes": ["By their coarse meshes of k-points, the list's energies can be several meV off.", "The magnetic order is undecided, since the lowest states are too close to rank with confidence. One of them has a net moment of 1.6 μB per formula unit, and the values are for another. Spins are opposed in 2/3 of the Mn–Mn pairs at 4.46 Å and in none at 6.30 Å. The spins form alternating (100) layers, 3.2 Å apart.", "This is the lowest state found from nine collinear starts. The list's distances and energies, per Mn, are from rougher runs with fewer k-points, on the structure relaxed from parallel spins. With the two compared states relaxed and with the full k-points, this state lies 3.3 meV per Mn below the state whose large Mn spins are parallel. The list leaves out the state without moments, which lies at +267.", "In its magnetic order, a distortion strains the crystal by up to 1.0%, which is averaged out in the structure that is given."]}}